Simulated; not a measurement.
{"formula": "Ti8C5O3", "space_group": "R-3m", "property": "electric field gradients and quadrupole couplings", "method": {"name": "r²SCAN", "program": "dft", "known_error": "In our tests on 74 crystals, 83 quadrupole couplings of various elements lay typically 10% from the measured ones, and within 25% four times in five, though small ones can be far off."}, "notes": ["The gradients are for atoms at rest. Vzz is the tensor's principal value of largest size. A coupling is the size of eQVzz/h, for the isotope's tabulated quadrupole moment Q (Stone, IAEA, INDC(NDS)-0833, 2021). A site's number counts its element's sites in the structure's order."], "structure": {"cell": {"a": 6.072, "c": 15.021}, "sites": [["Ti", "6c", 0, 0, 0.2426], ["Ti", "18h", 0.1628, 0.8372, 0.0871], ["C", "3a", 0, 0, 0], ["C", "3b", 0, 0, 0.5], ["C", "9d", 0.5, 0, 0.5], ["O", "9e", 0.5, 0, 0]], "relaxed_in": "r²SCAN", "starting_structure": "a guess, made by putting other elements into another crystal's structure, and relaxing or resizing it with learned potentials"}, "values": {"sites": {"Ti1": {"Vzz_1e21_V_per_m2": 1.17, "asymmetry": 0.0, "Vzz_axis": "along c", "isotope": "49Ti", "quadrupole_coupling_size_MHz": 7.0, "highest_NQR_line_MHz": 1.5}, "Ti2": {"Vzz_1e21_V_per_m2": -4.14, "asymmetry": 0.21, "Vzz_axis": "towards a neighbouring C", "isotope": "49Ti", "quadrupole_coupling_size_MHz": 24.7, "highest_NQR_line_MHz": 5.28}, "C1": {"Vzz_1e21_V_per_m2": -0.08, "asymmetry": 0.0}, "C2": {"Vzz_1e21_V_per_m2": 0.06, "asymmetry": 0.0}, "C3": {"Vzz_1e21_V_per_m2": -0.19, "asymmetry": 0.71}, "O": {"Vzz_1e21_V_per_m2": 0.66, "asymmetry": 0.27, "isotope": "17O", "quadrupole_coupling_size_MHz": 0.408, "highest_NQR_line_MHz": 0.121}}}, "ground_state": {"method": "r²SCAN", "program": "dft", "energy_above_hull_meV_per_atom": 5, "magnetic_order": "none"}, "notes_on_the_results": {"notes": ["At C1, C2, C3 and O, a coarser mesh of k-points may change the gradient by up to a quarter, or by 0.04 × 10²¹ V/m² where it is small."]}, "run_times": {"this_property": ["r²SCAN single point with electric field gradients (16 atoms, 11×11×11 k-mesh): 13 s on 16 vCPUs (AMD EPYC).", "r²SCAN single point with electric field gradients (16 atoms, 8×8×8 k-mesh): 15 s on 4 vCPUs (AMD EPYC).", "Together these used 4.5 vCPU-minutes."]}}